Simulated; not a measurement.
{"material": "amorphous Hf₀.₅Y₀.₅O₁.₀₇N₀.₄₆ on 4H-SiC", "family": "amorphous insulators on GaN and silicon carbide", "design": {"channel": "4H-SiC", "host": "Hf", "guest": "Y", "share": 0.5, "nitrogen": 0.3}, "what": "one periodic stack of amorphous Hf₀.₅Y₀.₅O₁.₀₇N₀.₄₆ and 4H-SiC(0001), with two interfaces", "formula": "Hf19Y19C120H24N21O47Si120", "method": "Quenched from the melt with the learned potential PET-MAD, and partly relaxed in r²SCAN with the channel's inner planes held. The barriers use this stack's line-up, HSE06 edges for the channel, and dielectric-dependent PBE0 edges for the vibrating glass. The channel is two mirrored halves, whose backs are capped with hydrogen and face each other across a gap.", "check_against_measurements": {"summary": "Barriers for holes were compared with 18 photoemission values from three groups, mostly of simple oxides on GaN. A change of insulator within one group's values was 0.63 eV off, against 1.03 eV for predicting no change, but among the metal oxides alone it was hardly better than predicting no change. Barriers for electrons failed the same check (1.6 eV off, no better than no change), and oxynitrides, the interface's own dipole and the other properties are unchecked.", "properties": {"barrier for holes": {"bar": "missed, with an error in a change of 0.63 eV, where 0.5 was allowed and predicting no change gives 1.03", "least_change_taken_as_resolved": "0.65 eV"}}, "failed": {"barrier for electrons": "an error in a change of 1.63 eV, against a bar of 0.50 and 1.60 for predicting no change"}}, "known_limit": "Against 12 measured cases on GaN and SiC, ten of this method's conduction edges were within about 0.8 eV, as often high as low. MgO's was about 3 eV too low, and that of an oxide of Al and Ti 1.5 eV too high. So a change in the barrier for electrons between insulators was no better than predicting none.", "caveats": ["By our own rule, a cell is partly crystallised if its cations' strongest Bragg peak is over half a perfect crystal's. Glassy ones have 0.15 to 0.4 of it, and some lie between.", "The hybrid's gaps of these glasses can miss those of real films by about 2 eV either way. Silica's is 9.9 eV against a measured 8.9 (Afanas'ev and Stesmans, 2000), and MgO's barriers on GaN are 2.3 eV for holes and 0.1 for electrons, against a measured 1.2 and 2.8 (Supardan and colleagues, 2019)."], "against_photoemission": "This very pair wasn't compared. In the check's Al₂Hf₂O₇ on 4H-SiC, the insulator's conduction edge over the channel's valence edge is 0.24 eV below one group's measured value, and the barrier for holes is 1.01 eV above one group's measured value. In the check's HfO₂ on 4H-SiC, the insulator's conduction edge over the channel's valence edge is 0.23 eV above one group's measured value, and the barrier for holes is 0.57 eV above one group's measured value. Nitrogen moves the valence edge, and this design may miss by another amount.", "quench_ps": 13.8, "partly_crystallised": false, "strongest_bragg_peak_of_the_cations": 0.306, "barriers_ev": {"electrons": 0.046, "holes": 0.993}, "r2scan_gap_at_one_k_point_ev": 1.532, "largest_force_left_ev_angstrom": 0.048, "structure_from_learned_potential": {"lattice_angstrom": [[9.228, 5.328, 0.0], [-9.228, 5.328, 0.0], [0.0, 0.0, 44.739]], "sites_fractional": [["Si", 0.9971, 0.4988, 0.6132], ["Si", 0.1741, 0.8344, 0.6153], ["Si", 0.002, 0.0023, 0.6143], ["Si", 0.1653, 0.3373, 0.6122], ["Si", 0.3307, 0.6643, 0.61], ["Si", 0.3365, 0.1705, 0.6141], ["Si", 0.5019, 0.5063, 0.6149], ["Si", 0.6748, 0.841, 0.6097], ["Si", 0.5034, 0.0026, 0.6053], ["Si", 0.6669, 0.335, 0.6157], ["Si", 0.8363, 0.6684, 0.6131], ["Si", 0.8392, 0.1704, 0.6117], ["C", 0.1651, 0.667, 0.5987], ["C", 0.3351, 0.0028, 0.599], ["C", 0.1695, 0.1691, 0.5997], ["C", 0.3357, 0.501, 0.5978], ["C", 0.5012, 0.8338, 0.5976], ["C", 0.5016, 0.3373, 0.6004], ["C", 0.6692, 0.6695, 0.5988], ["C", 0.8389, 0.0045, 0.597], ["C", 0.6694, 0.1704, 0.5985], ["C", 0.8318, 0.4997, 0.5991], ["C", 0.0059, 0.8352, 0.6], ["C", 0.001, 0.3372, 0.5974], ["Si", 0.165, 0.6662, 0.5564], ["Si", 0.3326, 0.0005, 0.5558], ["Si", 0.1672, 0.1672, 0.557], ["Si", 0.3337, 0.4994, 0.5561], ["Si", 0.5002, 0.8331, 0.555], ["Si", 0.5003, 0.3347, 0.5574], ["Si", 0.6672, 0.6664, 0.5564], ["Si", 0.8353, 0.001, 0.5557], ["Si", 0.6676, 0.1684, 0.5558], ["Si", 0.8327, 0.4998, 0.5569], ["Si", 0.0012, 0.8334, 0.5572], ["Si", 0.0003, 0.3342, 0.556], ["C", 0.1667, 0.5, 0.5423], ["C", 0.3333, 0.8333, 0.5423], ["C", 0.1667, 1.0, 0.5423], ["C", 0.3333, 0.3333, 0.5423], ["C", 0.5, 0.6667, 0.5423], ["C", 0.5, 0.1667, 0.5423], ["C", 0.6667, 0.5, 0.5423], ["C", 0.8333, 0.8333, 0.5423], ["C", 0.6667, 1.0, 0.5423], ["C", 0.8333, 0.3333, 0.5423], ["C", 0.0, 0.6667, 0.5423], ["C", 0.0, 0.1667, 0.5423], ["Si", 0.1667, 0.5, 0.5], ["Si", 0.3333, 0.8333, 0.5], ["Si", 0.1667, 1.0, 0.5], ["Si", 0.3333, 0.3333, 0.5], ["Si", 0.5, 0.6667, 0.5], ["Si", 0.5, 0.1667, 0.5], ["Si", 0.6667, 0.5, 0.5], ["Si", 0.8333, 0.8333, 0.5], ["Si", 0.6667, 1.0, 0.5], ["Si", 0.8333, 0.3333, 0.5], ["Si", 0.0, 0.6667, 0.5], ["Si", 0.0, 0.1667, 0.5], ["C", 0.1667, 0.6667, 0.4859], ["C", 0.3333, 0.0, 0.4859], ["C", 0.1667, 0.1667, 0.4859], ["C", 0.3333, 0.5, 0.4859], ["C", 0.5, 0.8333, 0.4859], ["C", 0.5, 0.3333, 0.4859], ["C", 0.6667, 0.6667, 0.4859], ["C", 0.8333, 0.0, 0.4859], ["C", 0.6667, 0.1667, 0.4859], ["C", 0.8333, 0.5, 0.4859], ["C", 0.0, 0.8333, 0.4859], ["C", 0.0, 0.3333, 0.4859], ["Si", 0.1667, 0.6667, 0.4437], ["Si", 0.3333, 0.0, 0.4437], ["Si", 0.1667, 0.1667, 0.4437], ["Si", 0.3333, 0.5, 0.4437], ["Si", 0.5, 0.8333, 0.4437], ["Si", 0.5, 0.3333, 0.4437], ["Si", 0.6667, 0.6667, 0.4437], ["Si", 0.8333, 0.0, 0.4437], ["Si", 0.6667, 0.1667, 0.4437], ["Si", 0.8333, 0.5, 0.4437], ["Si", 0.0, 0.8333, 0.4437], ["Si", 0.0, 0.3333, 0.4437], ["C", 1.0, 0.5, 0.4297], ["C", 0.1667, 0.8333, 0.4297], ["C", 0.0, 0.0, 0.4297], ["C", 0.1667, 0.3333, 0.4297], ["C", 0.3333, 0.6667, 0.4297], ["C", 0.3333, 0.1667, 0.4297], ["C", 0.5, 0.5, 0.4297], ["C", 0.6667, 0.8333, 0.4297], ["C", 0.5, 1.0, 0.4297], ["C", 0.6667, 0.3333, 0.4297], ["C", 0.8333, 0.6667, 0.4297], ["C", 0.8333, 0.1667, 0.4297], ["Si", 1.0, 0.5, 0.3874], ["Si", 0.1667, 0.8333, 0.3874], ["Si", 0.0, 0.0, 0.3874], ["Si", 0.1667, 0.3333, 0.3874], ["Si", 0.3333, 0.6667, 0.3874], ["Si", 0.3333, 0.1667, 0.3874], ["Si", 0.5, 0.5, 0.3874], ["Si", 0.6667, 0.8333, 0.3874], ["Si", 0.5, 1.0, 0.3874], ["Si", 0.6667, 0.3333, 0.3874], ["Si", 0.8333, 0.6667, 0.3874], ["Si", 0.8333, 0.1667, 0.3874], ["C", 0.1667, 0.6667, 0.3733], ["C", 0.3333, 0.0, 0.3733], ["C", 0.1667, 0.1667, 0.3733], ["C", 0.3333, 0.5, 0.3733], ["C", 0.5, 0.8333, 0.3733], ["C", 0.5, 0.3333, 0.3733], ["C", 0.6667, 0.6667, 0.3733], ["C", 0.8333, 0.0, 0.3733], ["C", 0.6667, 0.1667, 0.3733], ["C", 0.8333, 0.5, 0.3733], ["C", 0.0, 0.8333, 0.3733], ["C", 0.0, 0.3333, 0.3733], ["H", 0.1667, 0.6667, 0.3494], ["H", 0.3333, 0.0, 0.3494], ["H", 0.1667, 0.1667, 0.3494], ["H", 0.3333, 0.5, 0.3494], ["H", 0.5, 0.8333, 0.3494], ["H", 0.5, 0.3333, 0.3494], ["H", 0.6667, 0.6667, 0.3494], ["H", 0.8333, 0.0, 0.3494], ["H", 0.6667, 0.1667, 0.3494], ["H", 0.8333, 0.5, 0.3494], ["H", 0.0, 0.8333, 0.3494], ["H", 0.0, 0.3333, 0.3494], ["Si", 0.9991, 0.5026, 0.0015], ["Si", 0.1599, 0.832, 0.0003], ["Si", 0.9978, 0.9985, 0.0019], ["Si", 0.1645, 0.3338, 0.9998], ["Si", 0.3351, 0.6691, 0.9981], ["Si", 0.3299, 0.166, 0.9987], ["Si", 0.497, 0.5007, 0.9993], ["Si", 0.6732, 0.8316, 0.9999], ["Si", 0.4986, 0.0033, 0.9994], ["Si", 0.6631, 0.3309, 0.9996], ["Si", 0.8245, 0.6568, 0.0015], ["Si", 0.8304, 0.1632, 0.9991], ["C", 0.1681, 0.669, 0.0139], ["C", 0.3298, 0.9994, 0.013], ["C", 0.166, 0.1673, 0.0138], ["C", 0.3304, 0.5009, 0.0135], ["C", 0.503, 0.8358, 0.0122], ["C", 0.4967, 0.3314, 0.0132], ["C", 0.6638, 0.664, 0.015], ["C", 0.8332, 0.0005, 0.0146], ["C", 0.6651, 0.1661, 0.0136], ["C", 0.8296, 0.4951, 0.0149], ["C", 0.9934, 0.8285, 0.0144], ["C", 0.9974, 0.3325, 0.0134], ["Si", 0.1675, 0.6673, 0.0562], ["Si", 0.333, 0.0001, 0.056], ["Si", 0.1672, 0.1673, 0.0563], ["Si", 0.3328, 0.5004, 0.0559], ["Si", 0.5006, 0.8337, 0.0555], ["Si", 0.4992, 0.3328, 0.0558], ["Si", 0.666, 0.6662, 0.0566], ["Si", 0.833, 0.0002, 0.0565], ["Si", 0.6664, 0.1666, 0.0561], ["Si", 0.8323, 0.4988, 0.0568], ["Si", 0.9987, 0.8322, 0.0566], ["Si", 0.9995, 0.333, 0.0561], ["C", 0.1667, 0.5, 0.0702], ["C", 0.3333, 0.8333, 0.0702], ["C", 0.1667, 1.0, 0.0702], ["C", 0.3333, 0.3333, 0.0702], ["C", 0.5, 0.6667, 0.0702], ["C", 0.5, 0.1667, 0.0702], ["C", 0.6667, 0.5, 0.0702], ["C", 0.8333, 0.8333, 0.0702], ["C", 0.6667, 1.0, 0.0702], ["C", 0.8333, 0.3333, 0.0702], ["C", 0.0, 0.6667, 0.0702], ["C", 0.0, 0.1667, 0.0702], ["Si", 0.1667, 0.5, 0.1126], ["Si", 0.3333, 0.8333, 0.1126], ["Si", 0.1667, 1.0, 0.1126], ["Si", 0.3333, 0.3333, 0.1126], ["Si", 0.5, 0.6667, 0.1126], ["Si", 0.5, 0.1667, 0.1126], ["Si", 0.6667, 0.5, 0.1126], ["Si", 0.8333, 0.8333, 0.1126], ["Si", 0.6667, 1.0, 0.1126], ["Si", 0.8333, 0.3333, 0.1126], ["Si", 0.0, 0.6667, 0.1126], ["Si", 0.0, 0.1667, 0.1126], ["C", 0.1667, 0.6667, 0.1267], ["C", 0.3333, 0.0, 0.1267], ["C", 0.1667, 0.1667, 0.1267], ["C", 0.3333, 0.5, 0.1267], ["C", 0.5, 0.8333, 0.1267], ["C", 0.5, 0.3333, 0.1267], ["C", 0.6667, 0.6667, 0.1267], ["C", 0.8333, 0.0, 0.1267], ["C", 0.6667, 0.1667, 0.1267], ["C", 0.8333, 0.5, 0.1267], ["C", 0.0, 0.8333, 0.1267], ["C", 0.0, 0.3333, 0.1267], ["Si", 0.1667, 0.6667, 0.1688], ["Si", 0.3333, 0.0, 0.1688], ["Si", 0.1667, 0.1667, 0.1688], ["Si", 0.3333, 0.5, 0.1688], ["Si", 0.5, 0.8333, 0.1688], ["Si", 0.5, 0.3333, 0.1688], ["Si", 0.6667, 0.6667, 0.1688], ["Si", 0.8333, 0.0, 0.1688], ["Si", 0.6667, 0.1667, 0.1688], ["Si", 0.8333, 0.5, 0.1688], ["Si", 0.0, 0.8333, 0.1688], ["Si", 0.0, 0.3333, 0.1688], ["C", 1.0, 0.5, 0.1828], ["C", 0.1667, 0.8333, 0.1828], ["C", 0.0, 0.0, 0.1828], ["C", 0.1667, 0.3333, 0.1828], ["C", 0.3333, 0.6667, 0.1828], ["C", 0.3333, 0.1667, 0.1828], ["C", 0.5, 0.5, 0.1828], ["C", 0.6667, 0.8333, 0.1828], ["C", 0.5, 1.0, 0.1828], ["C", 0.6667, 0.3333, 0.1828], ["C", 0.8333, 0.6667, 0.1828], ["C", 0.8333, 0.1667, 0.1828], ["Si", 1.0, 0.5, 0.2251], ["Si", 0.1667, 0.8333, 0.2251], ["Si", 0.0, 0.0, 0.2251], ["Si", 0.1667, 0.3333, 0.2251], ["Si", 0.3333, 0.6667, 0.2251], ["Si", 0.3333, 0.1667, 0.2251], ["Si", 0.5, 0.5, 0.2251], ["Si", 0.6667, 0.8333, 0.2251], ["Si", 0.5, 1.0, 0.2251], ["Si", 0.6667, 0.3333, 0.2251], ["Si", 0.8333, 0.6667, 0.2251], ["Si", 0.8333, 0.1667, 0.2251], ["C", 0.1667, 0.6667, 0.2392], ["C", 0.3333, 0.0, 0.2392], ["C", 0.1667, 0.1667, 0.2392], ["C", 0.3333, 0.5, 0.2392], ["C", 0.5, 0.8333, 0.2392], ["C", 0.5, 0.3333, 0.2392], ["C", 0.6667, 0.6667, 0.2392], ["C", 0.8333, 0.0, 0.2392], ["C", 0.6667, 0.1667, 0.2392], ["C", 0.8333, 0.5, 0.2392], ["C", 0.0, 0.8333, 0.2392], ["C", 0.0, 0.3333, 0.2392], ["H", 0.1667, 0.6667, 0.2631], ["H", 0.3333, 0.0, 0.2631], ["H", 0.1667, 0.1667, 0.2631], ["H", 0.3333, 0.5, 0.2631], ["H", 0.5, 0.8333, 0.2631], ["H", 0.5, 0.3333, 0.2631], ["H", 0.6667, 0.6667, 0.2631], ["H", 0.8333, 0.0, 0.2631], ["H", 0.6667, 0.1667, 0.2631], ["H", 0.8333, 0.5, 0.2631], ["H", 0.0, 0.8333, 0.2631], ["H", 0.0, 0.3333, 0.2631], ["Hf", 0.1819, 0.1336, 0.7361], ["Y", 0.8296, 0.8385, 0.7409], ["O", 0.615, 0.0326, 0.8263], ["N", 0.2033, 0.845, 0.654], ["O", 0.3545, 0.9175, 0.8522], ["Hf", 0.9141, 0.5419, 0.7344], ["O", 0.1705, 0.4812, 0.7721], ["O", 0.1394, 0.8254, 0.9634], ["O", 0.1546, 0.2888, 0.8907], ["Hf", 0.8191, 0.3056, 0.68], ["O", 0.6634, 0.3313, 0.9623], ["O", 0.6778, 0.4924, 0.8425], ["N", 0.986, 0.4261, 0.7109], ["Y", 0.914, 0.8081, 0.9348], ["Y", 0.3024, 0.3431, 0.6792], ["O", 0.8359, 0.6666, 0.6498], ["O", 0.313, 0.1162, 0.7666], ["O", 0.9489, 0.9873, 0.9034], ["O", 0.7204, 0.376, 0.9072], ["O", 0.0566, 0.9109, 0.753], ["N", 0.7261, 0.6606, 0.8998], ["O", 0.7514, 0.0002, 0.7593], ["N", 0.6702, 0.3307, 0.6538], ["Hf", 0.3469, 0.538, 0.7495], ["O", 0.1359, 0.7147, 0.7232], ["O", 0.825, 0.1588, 0.9625], ["O", 0.0007, 0.5176, 0.9649], ["O", 0.9924, 0.495, 0.6499], ["Y", 0.6792, 0.5153, 0.7953], ["Hf", 0.4787, 0.8283, 0.8667], ["Y", 0.6409, 0.8527, 0.7982], ["Y", 0.5551, 0.8749, 0.938], ["O", 0.5002, 0.017, 0.962], ["Hf", 0.173, 0.6884, 0.9374], ["O", 0.6739, 0.8208, 0.7032], ["Y", 0.949, 0.2289, 0.74], ["N", 0.2267, 0.8425, 0.7933], ["O", 0.6749, 0.8563, 0.6463], ["Hf", 0.5936, 0.95, 0.7267], ["N", 0.9094, 0.0558, 0.844], ["Hf", 0.2379, 0.3153, 0.8017], ["N", 0.3626, 0.62, 0.8858], ["Hf", 0.5257, 0.2393, 0.7439], ["O", 0.2097, 0.9949, 0.7052], ["O", 0.0005, 0.9952, 0.9653], ["Hf", 0.2404, 0.8917, 0.7496], ["O", 0.1634, 0.3511, 0.648], ["Hf", 0.8072, 0.8501, 0.8699], ["N", 0.7602, 0.1248, 0.7061], ["Hf", 0.1444, 0.4696, 0.8724], ["Y", 0.4272, 0.1125, 0.9255], ["O", 0.0268, 0.712, 0.9077], ["N", 0.8404, 0.1742, 0.649], ["O", 0.4597, 0.8781, 0.6854], ["N", 0.4563, 0.0282, 0.7321], ["Hf", 0.1081, 0.1082, 0.8645], ["Y", 0.1171, 0.6071, 0.8037], ["Y", 0.33, 0.4907, 0.9322], ["Y", 0.8671, 0.3368, 0.9345], ["O", 0.3335, 0.6657, 0.6463], ["O", 0.398, 0.2679, 0.714], ["Hf", 0.3674, 0.0116, 0.679], ["Y", 0.1664, 0.6051, 0.6832], ["O", 0.8061, 0.6317, 0.9647], ["O", 0.3437, 0.1624, 0.6512], ["O", 0.4795, 0.755, 0.757], ["O", 0.4526, 0.3775, 0.9079], ["O", 0.1609, 0.3274, 0.9625], ["N", 0.2482, 0.1636, 0.8292], ["Y", 0.8523, 0.5356, 0.8734], ["O", 0.0799, 0.1623, 0.7752], ["N", 0.499, 0.504, 0.9619], ["O", 0.1929, 0.4343, 0.8304], ["N", 0.6526, 0.9828, 0.8909], ["O", 0.9097, 0.5407, 0.78], ["O", 0.696, 0.8341, 0.9636], ["Y", 0.4097, 0.0729, 0.8123], ["N", 0.3394, 0.6799, 0.9592], ["Y", 0.0146, 0.84, 0.6781], ["O", 0.2268, 0.0505, 0.8973], ["Hf", 0.5058, 0.7113, 0.6728], ["O", 0.0948, 0.6276, 0.8548], ["N", 0.4277, 0.449, 0.7787], ["Y", 0.1324, 0.1503, 0.9332], ["O", 0.9743, 0.0482, 0.7139], ["O", 0.9027, 0.3387, 0.8676], ["N", 0.6068, 0.7589, 0.8462], ["O", 0.5847, 0.2718, 0.7872], ["Hf", 0.7745, 0.1262, 0.8566], ["Hf", 0.1691, 0.8468, 0.8751], ["O", 0.1891, 0.3209, 0.7253], ["Y", 0.0261, 0.9281, 0.8025], ["N", 0.7103, 0.3842, 0.7209], ["Hf", 0.6366, 0.4851, 0.9342], ["N", 0.7898, 0.7673, 0.7882], ["O", 0.3294, 0.8663, 0.9118], ["O", 0.3566, 0.5726, 0.7026], ["N", 0.9897, 0.9992, 0.6519], ["N", 0.0039, 0.86, 0.8539], ["Hf", 0.8337, 0.0187, 0.6753], ["O", 0.8568, 0.6798, 0.7121], ["Y", 0.5204, 0.5318, 0.8684], ["Y", 0.6754, 0.5044, 0.6816], ["O", 0.0917, 0.4909, 0.9155], ["O", 0.3184, 0.156, 0.961], ["N", 0.5022, 0.5254, 0.6539]]}, "structure_after_r2scan": {"lattice_angstrom": [[9.228, 5.328, 0.0], [-9.228, 5.328, 0.0], [0.0, 0.0, 44.739]], "sites_fractional": [["Si", 0.9972, 0.4971, 0.6132], ["Si", 0.1751, 0.8326, 0.6156], ["Si", 0.0022, 0.0008, 0.6145], ["Si", 0.1655, 0.3365, 0.6124], ["Si", 0.3305, 0.6623, 0.6102], ["Si", 0.3366, 0.1685, 0.6143], ["Si", 0.5019, 0.5039, 0.615], ["Si", 0.6744, 0.8386, 0.6096], ["Si", 0.5041, 0.0012, 0.6042], ["Si", 0.667, 0.333, 0.6159], ["Si", 0.8357, 0.6663, 0.6131], ["Si", 0.8393, 0.168, 0.6117], ["C", 0.1655, 0.6654, 0.5988], ["C", 0.3356, 0.0013, 0.5991], ["C", 0.1697, 0.1682, 0.5999], ["C", 0.3358, 0.4996, 0.5979], ["C", 0.501, 0.8322, 0.5975], ["C", 0.5017, 0.3352, 0.6004], ["C", 0.6691, 0.6679, 0.5988], ["C", 0.8385, 0.0023, 0.5971], ["C", 0.6699, 0.1689, 0.5986], ["C", 0.832, 0.4983, 0.5991], ["C", 0.0059, 0.8338, 0.6002], ["C", 0.001, 0.3354, 0.5975], ["Si", 0.1648, 0.6657, 0.5566], ["Si", 0.3327, 0.0002, 0.5558], ["Si", 0.1673, 0.1672, 0.5572], ["Si", 0.3336, 0.499, 0.5563], ["Si", 0.5001, 0.8327, 0.5549], ["Si", 0.5003, 0.3345, 0.5575], ["Si", 0.6672, 0.6661, 0.5565], ["Si", 0.8354, 0.0006, 0.5558], ["Si", 0.6677, 0.1681, 0.5556], ["Si", 0.8326, 0.4995, 0.557], ["Si", 0.0012, 0.833, 0.5574], ["Si", 0.0004, 0.3338, 0.5561], ["C", 0.1667, 0.5, 0.5423], ["C", 0.3333, 0.8333, 0.5423], ["C", 0.1667, 1.0, 0.5423], ["C", 0.3333, 0.3333, 0.5423], ["C", 0.5, 0.6667, 0.5423], ["C", 0.5, 0.1667, 0.5423], ["C", 0.6667, 0.5, 0.5423], ["C", 0.8333, 0.8333, 0.5423], ["C", 0.6667, 1.0, 0.5423], ["C", 0.8333, 0.3333, 0.5423], ["C", 0.0, 0.6667, 0.5423], ["C", 0.0, 0.1667, 0.5423], ["Si", 0.1667, 0.5, 0.5], ["Si", 0.3333, 0.8333, 0.5], ["Si", 0.1667, 1.0, 0.5], ["Si", 0.3333, 0.3333, 0.5], ["Si", 0.5, 0.6667, 0.5], ["Si", 0.5, 0.1667, 0.5], ["Si", 0.6667, 0.5, 0.5], ["Si", 0.8333, 0.8333, 0.5], ["Si", 0.6667, 1.0, 0.5], ["Si", 0.8333, 0.3333, 0.5], ["Si", 0.0, 0.6667, 0.5], ["Si", 0.0, 0.1667, 0.5], ["C", 0.1667, 0.6667, 0.4859], ["C", 0.3333, 0.0, 0.4859], ["C", 0.1667, 0.1667, 0.4859], ["C", 0.3333, 0.5, 0.4859], ["C", 0.5, 0.8333, 0.4859], ["C", 0.5, 0.3333, 0.4859], ["C", 0.6667, 0.6667, 0.4859], ["C", 0.8333, 0.0, 0.4859], ["C", 0.6667, 0.1667, 0.4859], ["C", 0.8333, 0.5, 0.4859], ["C", 0.0, 0.8333, 0.4859], ["C", 0.0, 0.3333, 0.4859], ["Si", 0.1667, 0.6667, 0.4437], ["Si", 0.3333, 0.0, 0.4437], ["Si", 0.1667, 0.1667, 0.4437], ["Si", 0.3333, 0.5, 0.4437], ["Si", 0.5, 0.8333, 0.4437], ["Si", 0.5, 0.3333, 0.4437], ["Si", 0.6667, 0.6667, 0.4437], ["Si", 0.8333, 0.0, 0.4437], ["Si", 0.6667, 0.1667, 0.4437], ["Si", 0.8333, 0.5, 0.4437], ["Si", 0.0, 0.8333, 0.4437], ["Si", 0.0, 0.3333, 0.4437], ["C", 1.0, 0.5, 0.4297], ["C", 0.1667, 0.8333, 0.4297], ["C", 0.0, 0.0, 0.4297], ["C", 0.1667, 0.3333, 0.4297], ["C", 0.3333, 0.6667, 0.4297], ["C", 0.3333, 0.1667, 0.4297], ["C", 0.5, 0.5, 0.4297], ["C", 0.6667, 0.8333, 0.4297], ["C", 0.5, 1.0, 0.4297], ["C", 0.6667, 0.3333, 0.4297], ["C", 0.8333, 0.6667, 0.4297], ["C", 0.8333, 0.1667, 0.4297], ["Si", 1.0, 0.5, 0.3874], ["Si", 0.1667, 0.8333, 0.3874], ["Si", 0.0, 0.0, 0.3874], ["Si", 0.1667, 0.3333, 0.3874], ["Si", 0.3333, 0.6667, 0.3874], ["Si", 0.3333, 0.1667, 0.3874], ["Si", 0.5, 0.5, 0.3874], ["Si", 0.6667, 0.8333, 0.3874], ["Si", 0.5, 1.0, 0.3874], ["Si", 0.6667, 0.3333, 0.3874], ["Si", 0.8333, 0.6667, 0.3874], ["Si", 0.8333, 0.1667, 0.3874], ["C", 0.1667, 0.6667, 0.3733], ["C", 0.3333, 0.0, 0.3733], ["C", 0.1667, 0.1667, 0.3733], ["C", 0.3333, 0.5, 0.3733], ["C", 0.5, 0.8333, 0.3733], ["C", 0.5, 0.3333, 0.3733], ["C", 0.6667, 0.6667, 0.3733], ["C", 0.8333, 0.0, 0.3733], ["C", 0.6667, 0.1667, 0.3733], ["C", 0.8333, 0.5, 0.3733], ["C", 0.0, 0.8333, 0.3733], ["C", 0.0, 0.3333, 0.3733], ["H", 0.1667, 0.6667, 0.3494], ["H", 0.3333, 0.0, 0.3494], ["H", 0.1667, 0.1667, 0.3494], ["H", 0.3333, 0.5, 0.3494], ["H", 0.5, 0.8333, 0.3494], ["H", 0.5, 0.3333, 0.3494], ["H", 0.6667, 0.6667, 0.3494], ["H", 0.8333, 0.0, 0.3494], ["H", 0.6667, 0.1667, 0.3494], ["H", 0.8333, 0.5, 0.3494], ["H", 0.0, 0.8333, 0.3494], ["H", 0.0, 0.3333, 0.3494], ["Si", 0.9982, 0.502, 0.0015], ["Si", 0.1596, 0.8315, 0.0005], ["Si", 0.9963, 0.997, 0.0018], ["Si", 0.1636, 0.3329, 0.0], ["Si", 0.3348, 0.6682, 0.9983], ["Si", 0.3288, 0.1653, 0.9991], ["Si", 0.4973, 0.5003, 0.9993], ["Si", 0.6712, 0.8319, 0.0001], ["Si", 0.4986, 0.0026, 0.9994], ["Si", 0.6625, 0.3306, 0.9998], ["Si", 0.8244, 0.6578, 0.0015], ["Si", 0.8306, 0.1636, 0.9993], ["C", 0.1672, 0.6683, 0.0139], ["C", 0.3297, 0.9989, 0.013], ["C", 0.1645, 0.1661, 0.0139], ["C", 0.3302, 0.4999, 0.0136], ["C", 0.5017, 0.8354, 0.0126], ["C", 0.4962, 0.3309, 0.0133], ["C", 0.6635, 0.6644, 0.015], ["C", 0.8326, 0.0003, 0.0146], ["C", 0.6648, 0.1658, 0.0136], ["C", 0.8292, 0.4955, 0.0148], ["C", 0.9935, 0.8284, 0.0145], ["C", 0.9972, 0.3327, 0.0136], ["Si", 0.1673, 0.667, 0.0561], ["Si", 0.3329, 0.9999, 0.0559], ["Si", 0.1668, 0.167, 0.0562], ["Si", 0.3327, 0.5002, 0.0558], ["Si", 0.5004, 0.8337, 0.0556], ["Si", 0.4991, 0.3327, 0.0558], ["Si", 0.6659, 0.6662, 0.0565], ["Si", 0.833, 0.0001, 0.0564], ["Si", 0.6664, 0.1665, 0.056], ["Si", 0.8321, 0.4988, 0.0566], ["Si", 0.9984, 0.832, 0.0566], ["Si", 0.9995, 0.333, 0.056], ["C", 0.1667, 0.5, 0.0702], ["C", 0.3333, 0.8333, 0.0702], ["C", 0.1667, 1.0, 0.0702], ["C", 0.3333, 0.3333, 0.0702], ["C", 0.5, 0.6667, 0.0702], ["C", 0.5, 0.1667, 0.0702], ["C", 0.6667, 0.5, 0.0702], ["C", 0.8333, 0.8333, 0.0702], ["C", 0.6667, 1.0, 0.0702], ["C", 0.8333, 0.3333, 0.0702], ["C", 0.0, 0.6667, 0.0702], ["C", 0.0, 0.1667, 0.0702], ["Si", 0.1667, 0.5, 0.1126], ["Si", 0.3333, 0.8333, 0.1126], ["Si", 0.1667, 1.0, 0.1126], ["Si", 0.3333, 0.3333, 0.1126], ["Si", 0.5, 0.6667, 0.1126], ["Si", 0.5, 0.1667, 0.1126], ["Si", 0.6667, 0.5, 0.1126], ["Si", 0.8333, 0.8333, 0.1126], ["Si", 0.6667, 1.0, 0.1126], ["Si", 0.8333, 0.3333, 0.1126], ["Si", 0.0, 0.6667, 0.1126], ["Si", 0.0, 0.1667, 0.1126], ["C", 0.1667, 0.6667, 0.1267], ["C", 0.3333, 0.0, 0.1267], ["C", 0.1667, 0.1667, 0.1267], ["C", 0.3333, 0.5, 0.1267], ["C", 0.5, 0.8333, 0.1267], ["C", 0.5, 0.3333, 0.1267], ["C", 0.6667, 0.6667, 0.1267], ["C", 0.8333, 0.0, 0.1267], ["C", 0.6667, 0.1667, 0.1267], ["C", 0.8333, 0.5, 0.1267], ["C", 0.0, 0.8333, 0.1267], ["C", 0.0, 0.3333, 0.1267], ["Si", 0.1667, 0.6667, 0.1688], ["Si", 0.3333, 0.0, 0.1688], ["Si", 0.1667, 0.1667, 0.1688], ["Si", 0.3333, 0.5, 0.1688], ["Si", 0.5, 0.8333, 0.1688], ["Si", 0.5, 0.3333, 0.1688], ["Si", 0.6667, 0.6667, 0.1688], ["Si", 0.8333, 0.0, 0.1688], ["Si", 0.6667, 0.1667, 0.1688], ["Si", 0.8333, 0.5, 0.1688], ["Si", 0.0, 0.8333, 0.1688], ["Si", 0.0, 0.3333, 0.1688], ["C", 1.0, 0.5, 0.1828], ["C", 0.1667, 0.8333, 0.1828], ["C", 0.0, 0.0, 0.1828], ["C", 0.1667, 0.3333, 0.1828], ["C", 0.3333, 0.6667, 0.1828], ["C", 0.3333, 0.1667, 0.1828], ["C", 0.5, 0.5, 0.1828], ["C", 0.6667, 0.8333, 0.1828], ["C", 0.5, 1.0, 0.1828], ["C", 0.6667, 0.3333, 0.1828], ["C", 0.8333, 0.6667, 0.1828], ["C", 0.8333, 0.1667, 0.1828], ["Si", 1.0, 0.5, 0.2251], ["Si", 0.1667, 0.8333, 0.2251], ["Si", 0.0, 0.0, 0.2251], ["Si", 0.1667, 0.3333, 0.2251], ["Si", 0.3333, 0.6667, 0.2251], ["Si", 0.3333, 0.1667, 0.2251], ["Si", 0.5, 0.5, 0.2251], ["Si", 0.6667, 0.8333, 0.2251], ["Si", 0.5, 1.0, 0.2251], ["Si", 0.6667, 0.3333, 0.2251], ["Si", 0.8333, 0.6667, 0.2251], ["Si", 0.8333, 0.1667, 0.2251], ["C", 0.1667, 0.6667, 0.2392], ["C", 0.3333, 0.0, 0.2392], ["C", 0.1667, 0.1667, 0.2392], ["C", 0.3333, 0.5, 0.2392], ["C", 0.5, 0.8333, 0.2392], ["C", 0.5, 0.3333, 0.2392], ["C", 0.6667, 0.6667, 0.2392], ["C", 0.8333, 0.0, 0.2392], ["C", 0.6667, 0.1667, 0.2392], ["C", 0.8333, 0.5, 0.2392], ["C", 0.0, 0.8333, 0.2392], ["C", 0.0, 0.3333, 0.2392], ["H", 0.1667, 0.6667, 0.2631], ["H", 0.3333, 0.0, 0.2631], ["H", 0.1667, 0.1667, 0.2631], ["H", 0.3333, 0.5, 0.2631], ["H", 0.5, 0.8333, 0.2631], ["H", 0.5, 0.3333, 0.2631], ["H", 0.6667, 0.6667, 0.2631], ["H", 0.8333, 0.0, 0.2631], ["H", 0.6667, 0.1667, 0.2631], ["H", 0.8333, 0.5, 0.2631], ["H", 0.0, 0.8333, 0.2631], ["H", 0.0, 0.3333, 0.2631], ["Hf", 0.1802, 0.1232, 0.7364], ["Y", 0.8301, 0.8308, 0.7409], ["O", 0.6126, 0.0221, 0.8268], ["N", 0.2059, 0.8428, 0.6541], ["O", 0.356, 0.9199, 0.8532], ["Hf", 0.9167, 0.5386, 0.735], ["O", 0.1688, 0.4647, 0.7729], ["O", 0.1394, 0.8233, 0.9636], ["O", 0.1548, 0.2853, 0.891], ["Hf", 0.819, 0.2983, 0.6794], ["O", 0.6621, 0.3309, 0.9624], ["O", 0.6778, 0.4879, 0.842], ["N", 0.983, 0.4192, 0.711], ["Y", 0.9197, 0.8064, 0.9342], ["Y", 0.3004, 0.3342, 0.6788], ["O", 0.834, 0.6622, 0.6497], ["O", 0.3129, 0.1054, 0.7668], ["O", 0.945, 0.9854, 0.9038], ["O", 0.7257, 0.3784, 0.9073], ["O", 0.0563, 0.9012, 0.7553], ["N", 0.7272, 0.6586, 0.8996], ["O", 0.7501, 0.9952, 0.7595], ["N", 0.6688, 0.3252, 0.6541], ["Hf", 0.3427, 0.5264, 0.7489], ["O", 0.1397, 0.7063, 0.7239], ["O", 0.8289, 0.1621, 0.9627], ["O", 0.9998, 0.5164, 0.9649], ["O", 0.9906, 0.4912, 0.6499], ["Y", 0.6798, 0.5058, 0.7948], ["Hf", 0.4803, 0.8244, 0.8652], ["Y", 0.6333, 0.8412, 0.7972], ["Y", 0.5509, 0.8696, 0.9368], ["O", 0.5, 0.0145, 0.962], ["Hf", 0.1737, 0.6864, 0.938], ["O", 0.6738, 0.8143, 0.7033], ["Y", 0.9478, 0.2197, 0.74], ["N", 0.2483, 0.8311, 0.793], ["O", 0.6725, 0.8515, 0.6462], ["Hf", 0.5927, 0.9437, 0.7265], ["N", 0.9109, 0.051, 0.8426], ["Hf", 0.237, 0.3109, 0.8016], ["N", 0.3659, 0.6187, 0.8863], ["Hf", 0.5242, 0.2328, 0.7443], ["O", 0.2042, 0.9822, 0.706], ["O", 0.997, 0.9899, 0.9653], ["Hf", 0.2418, 0.8832, 0.7505], ["O", 0.1635, 0.3512, 0.6483], ["Hf", 0.8007, 0.8456, 0.8704], ["N", 0.761, 0.1183, 0.706], ["Hf", 0.1476, 0.4683, 0.8728], ["Y", 0.4237, 0.1122, 0.9265], ["O", 0.0273, 0.706, 0.9077], ["N", 0.8403, 0.168, 0.649], ["O", 0.4606, 0.8752, 0.6853], ["N", 0.4556, 0.0231, 0.7312], ["Hf", 0.108, 0.1047, 0.8648], ["Y", 0.1201, 0.5984, 0.8042], ["Y", 0.3302, 0.4877, 0.9325], ["Y", 0.8718, 0.337, 0.9341], ["O", 0.3358, 0.6642, 0.6464], ["O", 0.3936, 0.2515, 0.7131], ["Hf", 0.3671, 0.0103, 0.6805], ["Y", 0.1657, 0.5975, 0.683], ["O", 0.8067, 0.6341, 0.9647], ["O", 0.3426, 0.1583, 0.6514], ["O", 0.4789, 0.7444, 0.7559], ["O", 0.4555, 0.3719, 0.9084], ["O", 0.1594, 0.3264, 0.9628], ["N", 0.2478, 0.1609, 0.8296], ["Y", 0.853, 0.5343, 0.8729], ["O", 0.0783, 0.1539, 0.7755], ["N", 0.4994, 0.5023, 0.9619], ["O", 0.1975, 0.432, 0.8311], ["N", 0.6607, 0.9677, 0.8889], ["O", 0.9133, 0.5341, 0.7804], ["O", 0.6888, 0.8344, 0.9638], ["Y", 0.4084, 0.0653, 0.8124], ["N", 0.3395, 0.6774, 0.9595], ["Y", 0.0151, 0.8348, 0.6773], ["O", 0.2208, 0.0441, 0.8984], ["Hf", 0.505, 0.7059, 0.6729], ["O", 0.0976, 0.6246, 0.855], ["N", 0.4261, 0.4386, 0.7778], ["Y", 0.1259, 0.148, 0.9337], ["O", 0.9738, 0.0381, 0.7143], ["O", 0.9045, 0.333, 0.8684], ["N", 0.6034, 0.7479, 0.8453], ["O", 0.5847, 0.2623, 0.7876], ["Hf", 0.7776, 0.1213, 0.8557], ["Hf", 0.1692, 0.8434, 0.8755], ["O", 0.1887, 0.3116, 0.7251], ["Y", 0.0113, 0.9281, 0.8037], ["N", 0.7082, 0.3873, 0.7231], ["Hf", 0.6384, 0.4838, 0.9346], ["N", 0.7852, 0.7589, 0.7881], ["O", 0.3303, 0.864, 0.9124], ["O", 0.3561, 0.5633, 0.7022], ["N", 0.992, 0.9974, 0.6522], ["N", 0.0029, 0.8558, 0.8546], ["Hf", 0.8331, 0.011, 0.6749], ["O", 0.8629, 0.6765, 0.712], ["Y", 0.518, 0.524, 0.8681], ["Y", 0.676, 0.5004, 0.6818], ["O", 0.0976, 0.489, 0.9161], ["O", 0.3151, 0.1552, 0.9616], ["N", 0.5022, 0.52, 0.654]]}, "definitions": "The barrier for holes is the channel's valence edge less the insulator's, and that for electrons is the insulator's conduction edge less the channel's. By our own rule, the glass's valence edge passes over one filled level for every 20 anions, which in oxides usually puts it 0.2 to 0.7 eV under the highest, and with nitrogen can put it further. Its conduction edge passes over up to as many empty levels that are spread over fewer than ten atoms.", "run_times": ["r²SCAN and HSE06 on the channel's crystal (8 atoms): 8 s on 16 vCPUs (Intel Xeon).", "melt, quench and vibrations of the glass with PET-MAD, 6 runs (101 atoms): 1,711 to 2,421 s each on 4 vCPUs (AMD EPYC).", "r²SCAN relaxation of the glass in the DFT code, 6 runs (101 atoms): 161 to 929 s each on 16 vCPUs (AMD EPYC, Intel Xeon).", "levels of the glass in the DFT code, once with HSE06 and twice with dielectric-dependent PBE0, 6 runs (101 atoms): 604 to 1,437 s each on 16 vCPUs (AMD EPYC, Intel Xeon).", "melt and quench of the insulator on the channel with PET-MAD, 10 runs (274 atoms): 1,039 to 1,547 s each on 16 vCPUs (AMD EPYC).", "r²SCAN relaxation of the stack in the DFT code, 10 runs (370 atoms): 258 to 1,204 s each on 16 vCPUs (Intel Xeon)."]}